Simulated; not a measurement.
{"film": "Ir", "face": "Ir(111)", "precursor": "Ir(CH2CHCH2)3", "co_reactants": ["CH3OH"], "about": "A calculated cycle of thermal atomic layer deposition (ALD), in growth on one face of the film itself, so it says nothing of nucleation on another material. Its values are calculated, and use a measurement only where they say so. The precursor and the process may never have been tried, and volatility wasn't calculated. * marks an adsorbed species, (g) a gas and (s) a solid. Formulas show which atoms are joined, and no multiple bonds.", "caveat": "In rev-vdW-DF2's tests of this slab with Cl, CO and an adatom, a finer k-mesh than the energies' moved an energy of adsorption by up to 0.02 eV (1.0%), a wider cell (where the site was the same) by 0.05 eV (2.3%), and more held layers by 0.06 eV (2.9%), where the percentages are of those energies' mean size.", "series": ["Thermal ALD on Ir(111) with CH3OH, in which the metal's precursor changes", "Thermal ALD on Ir(111) from Ir(CH2CHCH2)3, in which the co-reactant changes", "Thermal ALD from Ir(CH2CHCH2)3 and CH3OH, in which the film or its face changes"], "conditions": "Ir(CH2CHCH2)3 at 10 Pa for 2 s, then CH3OH at 100 Pa for 10 s, each followed by 5 s in vacuum.", "method": {"slab": "The slab was cut from the crystal at rev-vdW-DF2's lattice (a = 3.859 Å), and is 11.1 Å thick, with its lowest 67% of atoms held.", "dft": "Plane-wave PAW DFT in our DFT code. Each adsorbed fragment and each step was calculated alone on a slab about 11 to 14 Å wide. Learned potentials proposed poses and paths, and rev-vdW-DF2 gave the structures and the adsorbates' harmonic vibrations. r²SCAN+rVV10, optB88-vdW and RPBE are single points on those. optB88-vdW is close kin to rev-vdW-DF2, so their agreement shows little. RPBE has no dispersion, and can leave a molecule unbound on those structures, which acts as a false barrier to its landing, so its kinetics means little for bulky precursors.", "network": "The steps were listed by rule: the loss of each ligand, the scissions of small fragments, chosen transfers of H and of ligands, and the ways to volatile products. A step outside that list may be faster. A metal complex or silane that any of our cycles doses is taken only in the pose in which it lands, even where a step makes it on the face. Some have a form that is lower by 0.2 to about 2 eV, so such a step can be far too slow. A larger ligand breaks down only by the one or two routes that a rough search with the learned potential PET-MAD found easiest, and takes H in one order. That choice matters: for one Ru precursor, adding other cycles' carbon fragments cut the growth 7 to 600 times, and the precursor's own deposition thousands of times.", "rates": "Harmonic transition-state theory, on the adsorbates' own modes less a saddle's lowest, with those under 50 cm⁻¹ raised to that, and ideal gases with their full entropy. There's no tunnelling, and equivalent paths count once. Diffusion and a molecule's landing in its adsorbed state are assumed to have no barrier. An atom joins or leaves a solid, with no barrier, as a bare adatom. On a flat face a lone one usually lies well above the solid, so the last ligand may leave more easily at a real step or island. A metal atom can also do so with one of the face's O, as at a kink, and in a further run with one halogen. Either can give etching, which may or may not be real. Where DFT's layers of a compound film's own elements, or of Al or Zn, gather into islands, atoms also pass straight between those and the solids, which can speed etching as well as growth, though a step's values are a lone adatom's. Other atoms first have to leave theirs.", "simulation": "Our own mean-field rate equations, with 15 sites a nm² and nothing fitted to measurements, ran from the clean face for up to 100 cycles. Residues can go on building up for thousands, so even a growth that isn't marked as still changing may later fall, or stop. By-products never return, one with a metal, Si or B but no C or H leaves no faster than its vapour pressure in that functional allows (where it isn't also a reactant, and the calculated solids and 100 Pa of O2 can make it up; RPBE's is often many powers of ten above the others', and can give false etching), and the face keeps its structure. In a cycle, residues stay on top and block the face, and a solid that their chemical potentials favour is only noted. The precursor was also run by itself, on the steps that all its cycles on this face share, and once more with its metal's carbides, nitrides, oxides and phosphides free to grow and one atomic layer of the film within reach. Any carbon of its own can also become graphite, with no barrier, in a third such run, and in no other. In those three its own O, and its N except on a nitride, are crowded as its other fragments are. No other solid has a surface of its own, so the model can miss the growth of an oxide that ends a real window. The cycles ended sooner only where they repeated exactly, or were very slow to integrate. Any others are marked as still changing if their deposit varied by over 5% plus 0.005 atoms a nm² in the last 30, unless they swing. A swing's mean can depend on the time steps. Bare foreign adatoms that are under 1e-20 a site name no solid, unless the face also holds islands of them, or bare carbon chains.", "crowding": "A fragment's binding weakens as in DFT's layers of it, or of one with the same two or more atoms other than H, and steeply beyond the densest, which a small cell can make too sharp for a large ligand. Any other, and NH3, is raised by the layer's spreading pressure times its van der Waals footprint, and if it's volatile by at most its binding. Any attraction in DFT's layers is left out, unless single atoms gather into islands. A gas with a calculated vapour pressure counts as volatile above 1e-4 Pa, a sharp switch that can itself start or stop the growth. Only this cycle's own layers lend their curves, so another cycle on this face may crowd the same fragment differently. A molecule that may lie on top of the layer takes almost no room, so one that evaporates slowly can pile up past a layer. A metal complex's saddle is raised as its reactants are, and any other by the mean of its two sides. There are no hydrogen bonds between unlike species, so NH3 and H2O are hindered too much. In 5678 of our rev-vdW-DF2 calculations of a fragment or a saddle in a layer of another, made after this rule was chosen, the mean rise was 0.52 eV, and 0.80 eV by this rule, whose mean error was 0.50 eV (77% of the rises' mean size). 40% of those layers were of O, CO, Cl or F, and 75% on pure metals. A full layer can jam, since a step's products need their whole size in it, which can give a false lack of growth. Growth can be very sensitive to those sizes: making one residue 7% smaller cut one cycle's a hundredfold, and giving fragments that differ only in H their own sizes, in place of one, moved some onsets by over 200 K, in several functionals alike. The model also assumes that H crowds only H, that bare metal atoms crowd only each other, that a co-reactant's own O, N, halogen, Si, B, Al or Zn species crowd only each other (but for O beside a halide or oxide precursor), and that all the rest crowd each other. In DFT's layers those groups do crowd each other. The assumption stands in for a real layer's defects and for reactions on top of it, so the groups' amounts can add up to more than a real face holds. One further run has a single group. Where a layer was calculated in two cells, and its lone fragment binds more strongly in the wider one than in the narrower, that gain is left out, as is any smaller repulsion."}, "checks_against_measurements": ["This model missed our pass mark against published processes (70% of each outcome right, and temperatures within 50 K, better than guessing their median and 75% in order). So did an earlier version, whose cases guided its changes. It ran at its own doses, on flat faces, and is fitted to no case, but wasn't built blind to any. Growth counted, self-limited or not, at any temperature that the paper tried, unless one foreign solid stayed favoured. The figures are rev-vdW-DF2's. Its new cases are too few for a pass. Of 6 processes that grew the metal, it grew it in 3, but all of those are just old cases with one more dose. In 6 that grew an oxide or a nitride, it grew no metal, but nothing else either. For 7 precursors, its temperatures of decomposition were a mean 219 K from the published ones (42% of the absolute temperature; +162 K with its sign), or 120 K (23%; +40 K) if their carbon can become graphite, against 85 K for guessing their median. Many of the published ones are only upper bounds, and one is disputed. On the old cases, which are no test of the changes, it grew the metal in 19 of the 24 that did (RPBE in 4, and rev-vdW-DF2 in 2 if every adsorbate crowds every other), and wrongly in 3 of the 11 that didn't. It was off by 78 K (16%; +58 K) in 18 lowest reported temperatures of growth, against 47 K for guessing, and by 267 K (50%; +255 K) in 8 of decomposition, or 126 K (24%; +37 K) with graphite, against 86 K. Temperatures outside 50 to 650 °C count as those ends, and without graphite 9 of the 15 precursors didn't decompose below 650 °C. Most of the processes that grew the metal burn the ligands of Ru, Rh or Ir, and none confirms the model's growth from a chloride, or of a silicide or an aluminide.", "Against the tabulated enthalpies of 26 whole reactions of 12 precursors (halides, carbonyls and RuO₄), for each molecule of precursor, the mean absolute error was 1.57 eV (47% of the mean size) in rev-vdW-DF2, 1.59 (47%) in r²SCAN+rVV10, 1.94 (57%) in optB88-vdW and 1.76 (52%) in RPBE. Every one was too far uphill in every method, so the methods' spread doesn't show this error. VASP repeated three of them in all but RPBE, and was a further 0.05 to 0.36 eV uphill (2% to 13% of the error). In rev-vdW-DF2, 93 differences between them of over 0.3 eV (5.1 on average) were 15% off, and 95% had the right sign. So rev-vdW-DF2 missed our pass mark (0.5 eV and 15%). For 3 that burn two precursors' ligands, the mean absolute error was 5.53 eV (8.9% of the mean size) in rev-vdW-DF2, 4.46 (7.1%) in r²SCAN+rVV10, 5.67 (9.1%) in optB88-vdW and 4.88 (7.8%) in RPBE. So rev-vdW-DF2 missed our pass mark (the same).", "Against 15 barriers of small molecules on Ru, Rh, Ir and NiAl, derived from measurements (three are those of functionals that match molecular beams, one of them RPBE), the mean absolute error was 0.41 eV (46% of the mean size) in rev-vdW-DF2, 0.50 (55%) in r²SCAN+rVV10, 0.35 (39%) in optB88-vdW and 0.16 (18%) in RPBE. On average rev-vdW-DF2 put the 7 from the gas 0.56 eV (77%) too low, the 5 splittings on the surface 0.29 eV (31%) too low and the 3 recombinations 0.28 eV (22%) too high. In rev-vdW-DF2, 29 differences between them of over 0.2 eV (0.87 on average) were 58% off, and 86% had the right sign. So rev-vdW-DF2 missed our pass mark (0.2 eV and 25%, with differences under 50% off and 85% right in sign). RPBE met it. Trends between faces are barely tested. No measured case had a halogen, a precursor or a large ligand, or was on Mo or a silicide.", "Against 9 binding energies of H, O and small molecules on Ru, Rh and Ir, derived from measurements, the mean absolute error was 0.33 eV (29% of the mean size) in rev-vdW-DF2, 0.49 (43%) in r²SCAN+rVV10, 0.33 (29%) in optB88-vdW and 0.29 (25%) in RPBE. In rev-vdW-DF2, all of them were too strong. RPBE's error is mostly that of NH₃ and two alkanes, which it binds too weakly or not at all. In rev-vdW-DF2, 7 differences between them of over 0.2 eV (0.61 on average) were 25% off, and 100% had the right sign. So rev-vdW-DF2 missed our pass mark (0.2 eV and 25%, with differences under 50% off and 85% right in sign). Trends between faces are barely tested. No measured case had a halogen, a precursor or a large ligand, or was on Mo or a compound."], "this_network": {"fragments": 51, "steps": {"with a saddle": 78, "with an estimated top": 4}, "layers": 11}, "how_steps_are_given": "Each functional's list is the reaction energy and the barrier (electronic, in eV), and log10 of the rate constant per second at 200, 300 and 400 °C. All are for the bare face, and count from reactants that lie apart, so crowding changes them. A rate is the constant times each reactant's coverage, and a landing's is for one site at its dose's pressure. The bonds and the prefactor are rev-vdW-DF2's, and the prefactor goes with the electronic barrier at 300 °C. The lists of fastest steps rank only scissions, chosen transfers and desorption, and not additions or most other reverse steps, which may be faster.", "cycle": {"simulation": "rev-vdW-DF2's at 375 °C", "outcome": "unlimited growth, with solid C favoured", "its last cycle's balance for each Ir atom, to two figures, without traces but with side reactions, which an endless supply of gas can make huge": "Ir(CH2CHCH2)3(g) + 63 CH3OH(g) → Ir(s) + 0.56 CO2(g) + 24 HCHO(g) + 4.9 C2H2(g) + 37 CO(g) + 100 H2(g) + 0.32 H2O(g)", "route": "One closed route along that cycle's net flows, for one unit of Ir. Others run beside it, so its net reaction needn't be the balance. On balance this route takes up no CH3OH.", "net": {"reaction": "Ir(CH2CHCH2)3(g) → Ir(s) + 9/2 C2H2(g) + 3 H2(g)", "electronic energy, and free energy at 200, 300 and 400 °C with each gas at 1 bar, in eV": {"rev-vdW-DF2": [9.51, 3.91, 2.95, 1.97], "r²SCAN+rVV10": [10.27, 4.67, 3.71, 2.73], "optB88-vdW": [9.25, 3.65, 2.68, 1.71], "RPBE": [8.66, 3.06, 2.1, 1.12]}, "agreement": "The functionals agree on the sign at 300 °C, where they differ by up to 1.61 eV, or 56% of its mean size.", "by_other_methods": {"about": "Enthalpy at 298 K, partly from measurement. The gases and the solid's free atoms are in each method, in Gaussians, with rev-vdW-DF2's vibrations. The atoms condense by their elements' measured enthalpies of sublimation (CRC Handbook, 2000), and a compound forms from its elements in rev-vdW-DF2. It has no spin–orbit coupling, whose lowering of a heavy atom would put deposition further downhill. No rate or simulation uses it. Against the tabulated enthalpies of 12 reductions of gaseous halides and oxides by H₂, the mean absolute error was 0.46 eV (20% of the mean size) in ωB97M-V, 0.55 (23%) in ωB97M(2) and 0.35 (15%) in CCSD(T). So ωB97M-V missed our pass mark (0.5 eV and 15%). On the 26 reactions by which the slabs' methods were checked, the mean absolute error was 0.72 eV (21% of the mean size) in ωB97M-V, 0.85 (25%) in ωB97M(2) and 0.32 (9.4%) in CCSD(T). On the 3 that burn ligands, the mean absolute error was 1.68 eV (2.7% of the mean size) in ωB97M-V, 1.68 (2.7%) in ωB97M(2) and 0.32 (2.1%) in CCSD(T) (on the 1 that gave a value). No scored case had Rh or Ir.", "enthalpy_at_25_°C_eV": {"CCSD(T)": 8.36, "ωB97M-V": 8.51, "ωB97M(2)": 9.17}}}, "doses": [{"dose": "Ir(CH2CHCH2)3", "sum": "Ir(CH2CHCH2)3(g) → Ir(s) + 9/2 C2H2(g) + 3 H2(g)", "steps": [{"step": "Ir(CH2CHCH2)3(g) → Ir(CH2CHCH2)3*", "rev-vdW-DF2": [-1.47, 0.0, 3.7, 3.6, 3.6], "r²SCAN+rVV10": [-1.8, 0.0, 3.7, 3.6, 3.6], "optB88-vdW": [-1.54, 0.0, 3.7, 3.6, 3.6], "RPBE": [0.05, 0.05, -2.1, -1.9, -1.8]}, {"step": "Ir(CH2CHCH2)3* → Ir(CH2CHCH2)2* + CH2CHCH2*", "note": "Its top isn't a converged saddle, but is held where a learned potential's was.", "rev-vdW-DF2": [-3.04, 0.26, 10.5, 10.9, 11.2], "r²SCAN+rVV10": [-3.44, 0.1, 12.3, 12.3, 12.4], "optB88-vdW": [-2.91, 0.38, 9.3, 9.9, 10.3], "RPBE": [-2.09, 1.09, 1.7, 3.6, 5.0], "log10_prefactor": 13.2}, {"step": "Ir(CH2CHCH2)2* → Ir(CH2CHCH2)(CH2CHCH)* + H*", "rev-vdW-DF2": [-0.34, 0.4, 9.6, 10.1, 10.5], "r²SCAN+rVV10": [-0.47, 0.34, 10.3, 10.7, 11.0], "optB88-vdW": [-0.29, 0.51, 8.4, 9.2, 9.7], "RPBE": [-0.25, 0.5, 8.5, 9.2, 9.8], "bonds_at_the_saddle": "C–H 1.48 Å", "log10_prefactor": 13.7}, {"step": "Ir(CH2CHCH2)(CH2CHCH)* → Ir(CH2CHCH2)* + CH2CHCH*", "rev-vdW-DF2": [0.07, 0.47, 8.6, 9.5, 10.1], "r²SCAN+rVV10": [0.1, 0.56, 7.7, 8.7, 9.5], "optB88-vdW": [0.12, 0.48, 8.5, 9.4, 10.1], "RPBE": [-0.21, 0.3, 10.5, 11.1, 11.5], "bonds_at_the_saddle": "Ir–C 2.75 Å", "log10_prefactor": 13.7}, {"step": "Ir(CH2CHCH2)* → Ir(CH2CHCH)* + H*", "rev-vdW-DF2": [0.27, 0.88, 4.0, 5.5, 6.5], "r²SCAN+rVV10": [0.2, 0.84, 4.5, 5.8, 6.8], "optB88-vdW": [0.33, 0.98, 3.0, 4.6, 5.7], "RPBE": [0.59, 1.18, 0.8, 2.8, 4.2], "bonds_at_the_saddle": "C–H 1.45 Å", "log10_prefactor": 13.2}, {"step": "Ir(CH2CHCH)* → Ir* + CH2CHCH*", "rev-vdW-DF2": [0.17, 0.84, 3.4, 4.9, 6.0], "r²SCAN+rVV10": [0.16, 0.88, 3.0, 4.6, 5.7], "optB88-vdW": [0.22, 0.88, 3.0, 4.6, 5.7], "RPBE": [0.46, 1.17, 0.0, 2.1, 3.6], "bonds_at_the_saddle": "Ir–C 2.78 Å", "log10_prefactor": 12.3}, {"step": "CH2CHCH2* → CH2CCH2* + H*", "rev-vdW-DF2": [-0.05, 0.4, 9.6, 10.1, 10.5], "r²SCAN+rVV10": [-0.11, 0.35, 10.1, 10.6, 10.9], "optB88-vdW": [0.02, 0.51, 8.5, 9.2, 9.7], "RPBE": [0.02, 0.49, 8.7, 9.4, 9.8], "bonds_at_the_saddle": "C–H 1.49 Å", "log10_prefactor": 13.6}, {"step": "CH2CCH2* → CH2CCH* + H*", "rev-vdW-DF2": [-0.16, 0.41, 9.6, 10.2, 10.6], "r²SCAN+rVV10": [-0.2, 0.37, 10.0, 10.5, 10.8], "optB88-vdW": [-0.1, 0.5, 8.6, 9.3, 9.8], "RPBE": [-0.1, 0.47, 8.9, 9.6, 10.1], "bonds_at_the_saddle": "C–H 1.45 Å", "log10_prefactor": 13.7}, {"step": "CH2CHCH* → CH2CHC* + H*", "times": "2", "rev-vdW-DF2": [-0.2, 0.31, 10.7, 11.1, 11.4], "r²SCAN+rVV10": [-0.25, 0.27, 11.2, 11.5, 11.8], "optB88-vdW": [-0.16, 0.38, 10.0, 10.6, 11.0], "RPBE": [-0.17, 0.35, 10.4, 10.9, 11.2], "bonds_at_the_saddle": "C–H 1.50 Å", "log10_prefactor": 13.9}, {"step": "CH2CCH* → CH2C* + CH*", "rev-vdW-DF2": [-0.63, 0.81, 4.8, 6.3, 7.3], "r²SCAN+rVV10": [-0.77, 0.75, 5.4, 6.8, 7.7], "optB88-vdW": [-0.58, 0.85, 4.3, 5.9, 7.0], "RPBE": [-0.63, 0.81, 4.8, 6.3, 7.3], "bonds_at_the_saddle": "C–C 2.22 Å", "log10_prefactor": 13.4}, {"step": "CH2CHC* → CHCHC* + H*", "times": "2", "rev-vdW-DF2": [0.11, 0.71, 6.8, 7.9, 8.7], "r²SCAN+rVV10": [0.0, 0.63, 7.6, 8.6, 9.3], "optB88-vdW": [0.18, 0.81, 5.6, 7.0, 7.9], "RPBE": [0.2, 0.8, 5.8, 7.1, 8.0], "bonds_at_the_saddle": "C–H 1.46 Å", "log10_prefactor": 14.1}, {"step": "CHCHC* → CHC* + CH*", "times": "2", "rev-vdW-DF2": [0.0, 1.27, 0.6, 2.9, 4.5], "r²SCAN+rVV10": [-0.08, 1.32, 0.2, 2.5, 4.1], "optB88-vdW": [0.05, 1.3, 0.4, 2.7, 4.3], "RPBE": [0.01, 1.29, 0.5, 2.8, 4.4], "bonds_at_the_saddle": "C–C 2.00 Å", "log10_prefactor": 14.1}, {"step": "CH2C* → CHC* + H*", "rev-vdW-DF2": [0.66, 1.44, -0.1, 2.3, 4.0], "r²SCAN+rVV10": [0.58, 1.46, -0.4, 2.0, 3.8], "optB88-vdW": [0.72, 1.5, -0.8, 1.7, 3.5], "RPBE": [0.75, 1.55, -1.3, 1.3, 3.1], "bonds_at_the_saddle": "C–H 1.60 Å", "log10_prefactor": 14.9}, {"step": "CHC* → CH* + C*", "times": "3", "rev-vdW-DF2": [-0.72, 0.72, 5.1, 6.4, 7.3], "r²SCAN+rVV10": [-0.79, 0.73, 5.1, 6.4, 7.3], "optB88-vdW": [-0.68, 0.74, 5.0, 6.3, 7.2], "RPBE": [-0.65, 0.76, 4.8, 6.1, 7.1], "bonds_at_the_saddle": "C–C 2.29 Å", "log10_prefactor": 12.8}, {"step": "C* + H* → CH*", "times": "3", "rev-vdW-DF2": [-0.47, 0.63, 6.5, 7.6, 8.4], "r²SCAN+rVV10": [-0.37, 0.68, 6.0, 7.2, 8.1], "optB88-vdW": [-0.5, 0.66, 6.2, 7.3, 8.2], "RPBE": [-0.54, 0.62, 6.6, 7.7, 8.5], "bonds_at_the_saddle": "C–H 1.53 Å", "log10_prefactor": 13.2}, {"step": "2 CH* → C2H2*", "times": "9/2", "rev-vdW-DF2": [0.63, 1.26, -0.6, 1.8, 3.5], "r²SCAN+rVV10": [0.71, 1.31, -1.2, 1.3, 3.0], "optB88-vdW": [0.56, 1.23, -0.3, 2.0, 3.6], "RPBE": [0.58, 1.23, -0.3, 2.0, 3.6], "bonds_at_the_saddle": "C–C 2.33 Å", "log10_prefactor": 12.9}, {"step": "C2H2* → C2H2(g)", "times": "9/2", "rev-vdW-DF2": [3.06, 3.06, -14.7, -9.2, -5.3], "r²SCAN+rVV10": [3.38, 3.38, -18.1, -12.0, -7.7], "optB88-vdW": [2.89, 2.89, -13.0, -7.7, -4.0], "RPBE": [2.31, 2.31, -6.8, -2.6, 0.3], "log10_prefactor": 17.7}, {"step": "2 H* → H2*", "times": "3", "rev-vdW-DF2": [0.96, 1.01, 4.0, 6.0, 7.3], "r²SCAN+rVV10": [1.18, 1.19, 2.2, 4.4, 6.0], "optB88-vdW": [0.88, 0.95, 4.7, 6.5, 7.8], "RPBE": [0.77, 0.93, 4.9, 6.7, 7.9], "bonds_at_the_saddle": "H–H 0.76 Å", "log10_prefactor": 14.9}, {"step": "H2* → H2(g)", "times": "3", "rev-vdW-DF2": [0.05, 0.05, 11.1, 11.0, 11.0], "r²SCAN+rVV10": [0.06, 0.06, 11.0, 10.9, 10.9], "optB88-vdW": [0.06, 0.06, 11.0, 10.9, 10.9], "RPBE": [-0.02, 0.0, 11.8, 11.6, 11.5], "log10_prefactor": 11.4}, {"step": "Ir* → Ir(s)", "reaction_energy_eV": {"rev-vdW-DF2": -1.83, "r²SCAN+rVV10": -1.93, "optB88-vdW": -1.73, "RPBE": -1.72}}]}]}, "competing_reactions": {"fastest_steps_of_each_reactant_and_ligand": {"Ir(CH2CHCH2)3*": [{"step": "Ir(CH2CHCH2)3* → Ir(CH2CHCH2)2* + CH2CHCH2*", "values": "as above"}, {"step": "Ir(CH2CHCH2)3* → Ir(CH2CHCH2)2(CH2CCH2)* + H*", "rev-vdW-DF2": [-2.81, 0.48, 9.4, 10.1, 10.7], "r²SCAN+rVV10": [-3.15, 0.42, 10.0, 10.6, 11.1], "optB88-vdW": [-2.63, 0.5, 9.1, 9.9, 10.5], "RPBE": [-1.61, 0.49, 9.2, 10.0, 10.5], "bonds_at_the_saddle": "C–H 1.83 Å", "log10_prefactor": 14.3}, {"step": "Ir(CH2CHCH2)3* → Ir(CH2CHCH2)2(CH2CHCH)* + H*", "rev-vdW-DF2": [-2.65, 0.33, 9.6, 10.1, 10.5], "r²SCAN+rVV10": [-3.02, 0.24, 10.6, 10.9, 11.2], "optB88-vdW": [-2.44, 0.4, 8.8, 9.5, 10.0], "RPBE": [-1.4, 0.85, 4.1, 5.6, 6.6], "bonds_at_the_saddle": "C–H 1.40 Å", "log10_prefactor": 13.0}, {"step": "Ir(CH2CHCH2)3* → Ir(CH2CHCH2)3(g)", "rev-vdW-DF2": [1.47, 1.47, 2.5, 5.2, 7.1], "r²SCAN+rVV10": [1.8, 1.8, -1.0, 2.3, 4.6], "optB88-vdW": [1.54, 1.54, 1.8, 4.6, 6.6], "RPBE": [-0.05, 0.0, 13.0, 13.1, 13.1], "log10_prefactor": 18.1}], "CH3OH*": [{"step": "CH3OH* → CH3OH(g)", "rev-vdW-DF2": [0.71, 0.71, 9.6, 10.7, 11.4], "r²SCAN+rVV10": [0.9, 0.9, 7.5, 9.0, 10.0], "optB88-vdW": [0.73, 0.73, 9.4, 10.5, 11.3], "RPBE": [0.04, 0.04, 13.0, 13.1, 13.1], "log10_prefactor": 16.9}, {"step": "CH3OH* → CH2OH* + H*", "rev-vdW-DF2": [-0.22, 0.72, 6.8, 7.9, 8.7], "r²SCAN+rVV10": [-0.32, 0.75, 6.5, 7.7, 8.5], "optB88-vdW": [-0.16, 0.81, 5.9, 7.1, 8.1], "RPBE": [-0.01, 0.75, 6.5, 7.7, 8.5], "bonds_at_the_saddle": "C–H 1.53 Å", "log10_prefactor": 14.3}, {"step": "CH3OH* → CH3O* + H*", "rev-vdW-DF2": [0.16, 0.7, 6.9, 7.8, 8.5], "r²SCAN+rVV10": [0.09, 0.77, 6.2, 7.2, 8.0], "optB88-vdW": [0.17, 0.73, 6.6, 7.6, 8.3], "RPBE": [0.36, 0.81, 5.7, 6.9, 7.7], "bonds_at_the_saddle": "O–H 1.46 Å", "log10_prefactor": 14.0}], "CH2CHCH2*": [{"step": "CH2CHCH2* → CH2CCH2* + H*", "values": "as above"}, {"step": "CH2CHCH2* → CH2CHCH* + H*", "rev-vdW-DF2": [-0.1, 0.47, 8.6, 9.2, 9.7], "r²SCAN+rVV10": [-0.18, 0.43, 9.0, 9.6, 10.0], "optB88-vdW": [-0.02, 0.59, 7.3, 8.2, 8.8], "RPBE": [-0.01, 0.57, 7.5, 8.3, 8.9], "bonds_at_the_saddle": "C–H 1.47 Å", "log10_prefactor": 13.3}]}, "the_precursor_alone": {"about": "One dose and purge of the precursor on the clean face at 400 °C, in rev-vdW-DF2's simulation.", "gases_given_off_less_taken_up_per_nm2": {"H2(g)": 6.5, "Ir(CH2CHCH2)3(g)": -1.4, "C2H2(g)": 1.1}, "left_on_each_nm2": {"CHCHC*": 2.8, "C*": 0.86, "CH*": 0.49, "C2*": 0.38, "CHC*": 0.086}, "one_of_its_routes": "Ir(CH2CHCH2)3(g) → Ir(s) + 3 CHCHC* + 9/2 H2(g)", "steps": [{"step": "Ir(CH2CHCH2)3(g) → Ir(CH2CHCH2)3*", "values": "as above"}, {"step": "Ir(CH2CHCH2)3* → Ir(CH2CHCH2)2* + CH2CHCH2*", "values": "as above"}, {"step": "Ir(CH2CHCH2)2* → Ir(CH2CHCH2)(CH2CHCH)* + H*", "values": "as above"}, {"step": "Ir(CH2CHCH2)(CH2CHCH)* → Ir(CH2CHCH2)* + CH2CHCH*", "values": "as above"}, {"step": "Ir(CH2CHCH2)* → Ir(CH2CHCH)* + H*", "values": "as above"}, {"step": "Ir(CH2CHCH)* → Ir* + CH2CHCH*", "values": "as above"}, {"step": "CH2CHCH2* → CH2CCH2* + H*", "values": "as above"}, {"step": "CH2CCH2* → CH2CCH* + H*", "values": "as above"}, {"step": "CH2CHCH* → CH2CHC* + H*", "times": "2", "values": "as above"}, {"step": "CH2CCH* → CH2C* + CH*", "values": "as above"}, {"step": "CH2CHC* → CHCHC* + H*", "times": "2", "values": "as above"}, {"step": "CH2C* → CHC* + H*", "values": "as above"}, {"step": "CHC* + CH* → CHCHC*", "rev-vdW-DF2": [0.0, 1.27, -0.5, 1.8, 3.4], "r²SCAN+rVV10": [0.08, 1.4, -1.9, 0.7, 2.5], "optB88-vdW": [-0.05, 1.25, -0.3, 2.0, 3.6], "RPBE": [-0.01, 1.27, -0.6, 1.8, 3.4], "bonds_at_the_saddle": "C–C 2.00 Å", "log10_prefactor": 13.0}, {"step": "2 H* → H2*", "times": "9/2", "values": "as above"}, {"step": "H2* → H2(g)", "times": "9/2", "values": "as above"}, {"step": "Ir* → Ir(s)", "values": "as above"}]}, "by_thermodynamics": {"about": "Each reactant's most favourable overall reaction by itself or with the film, whatever its rate, among the calculated solids and this network's gases, by rev-vdW-DF2's free energy at 300 °C.", "Ir(CH2CHCH2)3": {"reaction": "Ir(CH2CHCH2)3(g) → Ir(s) + 21/4 C(s) + 15/4 CH4(g)", "electronic energy, and free energy at 200, 300 and 400 °C with each gas at 1 bar, in eV": {"rev-vdW-DF2": [-5.59, -7.32, -7.64, -7.96], "r²SCAN+rVV10": [-5.74, -7.47, -7.79, -8.11], "optB88-vdW": [-5.63, -7.36, -7.69, -8.0], "RPBE": [-5.03, -6.76, -7.09, -7.4]}, "agreement": "The functionals agree on the sign at 300 °C, where they differ by up to 0.70 eV, or 9% of its mean size."}, "CH3OH": {"reaction": "CH3OH(g) → 1/4 CO2(g) + 3/4 CH4(g) + 1/2 H2O(g)", "electronic energy, and free energy at 200, 300 and 400 °C with each gas at 1 bar, in eV": {"rev-vdW-DF2": [-0.68, -0.99, -1.04, -1.09], "r²SCAN+rVV10": [-0.7, -1.01, -1.06, -1.11], "optB88-vdW": [-0.68, -0.99, -1.04, -1.1], "RPBE": [-0.78, -1.09, -1.15, -1.2]}, "agreement": "The functionals agree on the sign at 300 °C, where they differ by up to 0.11 eV, or 10% of its mean size."}}, "decomposition_in_the_gas": {"method": "Single points in Gaussian bases in our DFT code, on PBE0-D3(BJ) structures, for the single steps that a search with the learned potential OrbMol-v2 found likeliest. Saddles have transition-state theory's rates, and bonds that break without one a ceiling, from rejoining at every collision. The rates are for 10 Pa of the vapour in 100 Pa of N2, and are forward ones alone, so less is lost where the products rejoin. Surfaces, chains and routes of several steps aren't counted, and can be far faster. Against 5 measured rates of silanes' and aluminium alkyls' eliminations at high pressure, the rates were off by a mean factor of 18.1 in ωB97M-V, 19.8 in PBE0-D3(BJ) and 86.0 in r²SCAN-D4. As free-energy barriers, in ωB97M-V, 8 differences between them of over 0.2 eV (0.68 on average) were 29% off, and 100% had the right sign. So ωB97M-V missed our pass mark (tenfold, with differences under 50% off and 85% right in sign). No transition metal's rate was checked, nor the slowing at low pressure. These rates aren't in the simulation.", "Ir(CH2CHCH2)3": {"no_result": "It isn't given here."}, "CH3OH": {"fastest_at_400_°C": "CH3OH → CH3 + OH", "log10 of a ceiling on the calculated channels' forward rate per second at 200, 300 and 400 °C": {"ωB97M-V": [-27.2, -20.1, -15.0], "PBE0-D3(BJ)": [-26.3, -19.3, -14.4], "r²SCAN-D4": [-24.5, -17.9, -13.2], "ωB97M(2)": [-27.5, -20.3, -15.2], "CCSD(T)": [-26.8, -19.7, -14.8]}}}}, "simulated_growth": {"about": "Simulated every 25 °C. Growth is the metal's atoms a nm² in the last cycle, and counts from 0.15. It's unlimited, as in chemical vapour deposition, if it's over 30 or if a dose of the precursor by itself still deposits over a quarter as much after 200 to 1,900 s of it, on the shared steps, which lack any traps or routes that this cycle's add. That deposit may then still be changing, by tenfold or more. What one reactant deposits otherwise is named at about that share, and etching is a net loss of the metal. Such rates assume an endless supply of gas. Self-limited growth needn't be saturated, since the cycle may clear the residues that stop a reactant by itself. A window is where growth is self-limited, the metal's share of the deposit is within 9 at.% of the film's, the precursor doesn't go on depositing with its residues, and no foreign solid is named. One is named only if it's favoured at the end of every dose (in unlimited growth, of the precursor's), among the elements and the incomplete set of compounds, nearly all binary, that were calculated. The face also has to hold over one atom a nm² of each of its foreign elements, even if only in whole ligands, so a solid may be favoured within a window too. Of several, the one that gains most for each of its atoms is named, though another may be more stable. All four functionals put every checked deposition from a halide, a carbonyl or RuO4 too far uphill, by about half of its enthalpy's mean size, so a lack of growth, or etching, may be false even where they agree.", "doubt": "As the precursor lands, a ligand already lets go of much of its hold on the metal, so its binding includes that, and its first barriers aren't those of the whole molecule. Whether a search finds such a form is partly chance, and can make similar precursors' binding differ by over 2 eV. The precursor's carbon has no sink in the model's main runs, so any that stays shuts the face, and limits the growth by assumption. A lack of deposition by the precursor alone, or a window's upper end, is therefore no sign that it's stable. In the other limit, if its carbon can also become graphite with no barrier, which may be too easy, the precursor alone first goes on depositing at 200 °C in rev-vdW-DF2. Only bare C atoms and chains become graphite, so any other fragments can jam the face, and delay that by over 100 K.", "rev-vdW-DF2": {"outcomes": {"50 to 350 °C": "no growth of Ir, with solid C favoured", "375 to 650 °C": "unlimited growth, with solid C favoured"}, "°C": [100, 150, 200, 250, 300, 350, 400], "Ir in a cycle": [0, 0, 0.0096, 0.019, 0.041, 0.11, 0.29], "Ir from the precursor alone, with no sink for its carbon": [0, 0, 0.0084, 0.017, 0.035, 0.084, 0.23], "Ir from the precursor alone, if its residues can form solids, and its carbon graphite, with no barrier": [0, 0, 2.0, 4.4, 37, 570, 6700], "C left in broken ligands by its first dose": [9.0, 12, 12, 12, 12, 11, 10], "at_350_°C_where_the_cycles_give_no_growth": {"left_on_each_nm2": {"CHCHC*": 3.3, "CH*": 0.65, "C*": 0.34, "C2*": 0.057}, "most_limiting_step": "Ir(CH2CHCH2)3* → Ir(CH2CHCH2)2* + CH2CHCH2*, in the dose and purge of Ir(CH2CHCH2)3. Its barrier on the bare face is 0.26 eV. Made ten times faster both ways, it raises the growth a few cycles later from 0.11 to 0.41, the most of 41 tried that pile up no residue. Over the last 20 of 200 more cycles the mean growth is 0.41 with that haste, and 0.11 without."}}, "r²SCAN+rVV10": {"outcomes": {"50 to 275 °C": "no growth of Ir, with solid C favoured", "300 to 650 °C": "unlimited growth, with solid C favoured"}, "°C": [100, 150, 200, 250, 300, 350, 400], "Ir in a cycle": [0, 0, 0.0057, 0.039, 0.25, 0.72, 1.1], "Ir from the precursor alone, with no sink for its carbon": [0.028, 0, 0, 0.026, 0.2, 0.69, 1.1], "Ir from the precursor alone, if its residues can form solids, and its carbon graphite, with no barrier": [0.028, 0, 0, 1.7, 4.9, 49, 570], "C left in broken ligands by its first dose": [8.7, 12, 13, 12, 12, 12, 12], "at_275_°C_where_the_cycles_give_no_growth": {"left_on_each_nm2": {"CHCHC*": 3.9, "CH*": 0.67}, "most_limiting_step": "C2H2* → C2H2(g), in the dose and purge of Ir(CH2CHCH2)3. Its barrier on the bare face is 3.38 eV. Made ten times faster both ways, it raises the growth a few cycles later from 0.082 to 0.23, the most of 31 tried that pile up no residue. Over the last 20 of 200 more cycles the mean growth is 0.23 with that haste, and 0.082 without."}}, "optB88-vdW": {"outcomes": {"50 to 325 °C": "no growth of Ir, with solid C favoured", "350 to 650 °C": "unlimited growth, with solid C favoured"}, "°C": [100, 150, 200, 250, 300, 350, 400], "Ir in a cycle": [0, 0, 0, 0.013, 0.052, 0.22, 0.7], "Ir from the precursor alone, with no sink for its carbon": [0, 0, 0, 0.0094, 0.035, 0.14, 0.59], "Ir from the precursor alone, if its residues can form solids, and its carbon graphite, with no barrier": [0, 0.0062, 0.85, 4.1, 30, 450, 5000], "C left in broken ligands by its first dose": [8.8, 12, 12, 12, 12, 11, 9.3], "at_325_°C_where_the_cycles_give_no_growth": {"left_on_each_nm2": {"CHCHC*": 3.3, "CH*": 0.6, "O*": 0.4, "C*": 0.28}, "most_limiting_step": "C2H2* → C2H2(g), in the dose and purge of Ir(CH2CHCH2)3. Its barrier on the bare face is 2.89 eV. Made ten times faster both ways, it raises the growth a few cycles later from 0.11 to 0.3, the most of 43 tried that pile up no residue. Over the last 20 of 200 more cycles the mean growth is 0.3 with that haste, and 0.11 without."}}, "RPBE": {"outcomes": {"50 to 350 °C": "no growth of Ir", "375 to 650 °C": "no growth of Ir, with solid C favoured"}, "°C": [100, 150, 200, 250, 300, 350, 400], "Ir in a cycle": [0, 0, 0, 0, 0, 0, 0], "Ir from the precursor alone, with no sink for its carbon": [0, 0, 0, 0, 0, 0, 0], "Ir from the precursor alone, if its residues can form solids, and its carbon graphite, with no barrier": [0, 0, 0, 0, 0, 0, 0], "C left in broken ligands by its first dose": [0, 0, 0, 0, 0, 0.0058, 0.012], "at_400_°C_where_the_cycles_give_no_growth": {"left_on_each_nm2": {"C*": 1.1}, "most_limiting_step": "The face is still slowly filling with C, of which the doses remove less than they bring."}}, "rev-vdW-DF2, if every adsorbate crowds every other": {"50 to 325 °C": "no growth of Ir, with solid C favoured", "350 to 650 °C": "unlimited growth, with solid C favoured"}}, "one_simulated_cycle": {"about": "Cycle 3 of rev-vdW-DF2's simulation at 375 °C, on each nm². Only the largest amounts are given.", "doses": [{"dose": "Ir(CH2CHCH2)3", "gases_given_off_less_taken_up": {"C2H2(g)": 0.61, "H2(g)": 0.57, "Ir(CH2CHCH2)3(g)": -0.18}, "left_after_its_purge": {"CHCHC*": 3.2, "CH*": 0.5, "C*": 0.44, "C2*": 0.18, "CHC*": 0.063}}, {"dose": "CH3OH", "gases_given_off_less_taken_up": {"H2(g)": 18, "CH3OH(g)": -12, "CO(g)": 6.8, "HCHO(g)": 4.5, "C2H2(g)": 0.29, "CO2(g)": 0.1, "H2O(g)": 0.058}, "left_after_its_purge": {"CHCHC*": 3.0, "C*": 0.69, "CH*": 0.6, "C2*": 0.15, "CHC*": 0.061}}]}, "simulated_window_up_to_400_°C": {"rev-vdW-DF2": "none", "r²SCAN+rVV10": "none", "optB88-vdW": "none", "RPBE": "none", "agreement": "No functional has one.", "rev-vdW-DF2, if every adsorbate crowds every other": "none"}}